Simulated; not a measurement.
{"formula": "K2C3O3N3H", "space_group": "Cmcm", "property": "refractive index and optical absorption", "method": {"name": "r²SCAN by independent particles, moved to HSE06's gap, without excitons, local fields, phonons or spin–orbit coupling", "program": "dft", "known_error": "In our tests on 54 crystals with direct gaps over 1.2 eV, it missed the refractive index measured below the gap by 3% on average, while Abbe numbers were about a quarter too high, and absorption near the edge was often only half the measured."}, "notes": ["Local fields, which are strong in a molecule or a molecular ion, would lower the index most along its bonds, and can halve the birefringence, though they hardly changed a carbonate's.", "Coordinates of k are in the reciprocal axes of the conventional cell.", "The remaining notes are on the crystal's structure and ground state.", "The gap in r²SCAN is typically 20 to 30% too narrow, by our tests."], "values": {"refractive_index_at_long_wavelengths": 1.68, "electronic_permittivity": 2.82, "refractive_index_at_589_nm": 1.7, "refractive_index_at_589_nm_by_polarisation": {"along a": 1.78, "along b": 1.83, "along c": 1.48}, "birefringence_at_long_wavelengths": 0.318, "birefringence_at_589_nm": 0.345, "abbe_number": 38, "onset_of_direct_absorption_at_1_per_μm_eV": 5.91, "onset_above_band_gap_eV": 0.02, "onset_of_direct_absorption_at_10_per_μm_eV": 5.93, "direct_absorption_at_589_nm_per_μm": 0, "efficiency_of_an_ideal_solar_cell_0.5_μm_thick_by_direct_absorption_percent": 0.0}, "structure": {"cell": {"a": 13.087, "b": 6.631, "c": 6.84}, "sites": [["K", "8e", 0.177, 0, 0], ["C", "4c", 0, 0.2455, 0.25], ["C", "8g", 0.0926, 0.5415, 0.25], ["O", "4c", 0, 0.0535, 0.25], ["O", "8g", 0.1726, 0.6467, 0.25], ["N", "4c", 0, 0.6402, 0.25], ["N", "8g", 0.0926, 0.3396, 0.25], ["H", "4c", 0, 0.794, 0.25]], "relaxed_in": "r²SCAN", "starting_structure": "a measured one from the Crystallography Open Database"}, "ground_state": {"method": "r²SCAN", "program": "dft", "energy_above_hull_meV_per_atom": 0, "magnetic_order": "none"}, "notes_on_the_results": {"notes": ["Every transition is moved up by 0.95 eV, which makes the least direct gap 5.91 eV, as in HSE06. That is also its band gap, to within 0.02 eV.", "The transition across r²SCAN's least direct gap, at a point near k = (0.05, 0.53, 0.01), is allowed: its Kane energy 2|p|²/m is 1.10 eV, as a mean over polarisations (3.3 along a, 0.00 along b and 0.00 along c).", "Some polarisation reaches 1 per μm at 5.91 eV, and at 6.39 eV all of them do, a spread of 0.48 eV. By axis, it is first reached at 5.91 eV along a, 6.23 eV along b and 6.39 eV along c.", "Up to 13 eV, the mean ε₂, smoothed, has peaks of 7.2 at 6.8 eV, 4.3 at 7.7 eV and 1.5 at 11.0 eV.", "The onsets share the error of HSE06's gap. In our tests on crystals other than halides to which it gave 4 to 6 eV, HSE06 missed 14 measured band gaps by 0.4 eV on average, nearly always too narrow, and 28 edges of absorption by as much, either way."]}, "run_times": {"this_property": ["HSE06 single point with band energies (24 atoms, 3×3×3 k-mesh, bands at 7 k-points): 23 s on 16 vCPUs (AMD EPYC).", "r²SCAN single point with independent-particle optics, 2 runs (24 atoms, 72 k-points): 17 s (1 k-point for the optics, 43 empty bands) and 6.7 min (67 empty bands) on 4 vCPUs (AMD EPYC).", "Together these used 34 vCPU-minutes."]}}